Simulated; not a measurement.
{"formula": "AgZn6Al", "space_group": "P4/mmm", "property": "optical response and colour of a metal", "method": {"name": "r²SCAN", "program": "dft", "known_error": "In our tests on 21 metals, its reflectance near 633 nm missed the measured one by 4 percentage points in the median, but by 19 to 28 in copper, TiN and AuAl₂, and in an earlier test by 38 in VN."}, "notes": ["The spectrum is that of independent particles, without local fields or spin–orbit coupling. The free electrons' damping isn't calculated, but taken as 0.1 eV. The transitions between bands are smeared by 0.1 eV, and their lifetimes, which would smooth peaks and dips, are left out.", "A reflectance is a flat surface's at normal incidence, and the colour is that of its mirror reflection in daylight. They and ε are means over polarisations. The film is free-standing and has that mean ε, and the sunlight is AM1.5G. The sphere is far smaller than the wavelength, and a value for a range is a mean over photon energy. The dip is the lowest clear local minimum from 390 to 750 nm, and its place is only rough.", "The lowest plasmon is taken as the first energy at which ε₁ rises through zero with an ε₂ under 2, or under 5 if that zero is sharp. The strongest peak of energy loss can lie far higher. Over 8 eV ε₁ often grazes zero, so the plasmon can be many eV wide, and another zero could have counted. Its energy hasn't been tested against measurement."], "structure": {"cell": {"a": 5.538, "c": 3.867}, "sites": [["Ag", "1a", 0, 0, 0], ["Zn", "2f", 0, 0.5, 0], ["Zn", "4k", 0.2531, 0.2531, 0.5], ["Al", "1c", 0.5, 0.5, 0]], "relaxed_in": "r²SCAN", "starting_structure": "a calculated one from the Alexandria database"}, "values": {"unscreened_plasma_energy_of_free_electrons_eV": 8.36, "least_unscreened_plasma_energy_over_polarisations_eV": 8.01, "polarisation_of_plasmon_and_onset": "along c", "lowest_plasmon_eV": 12.15, "interband_onset_eV": null, "reflectance_percent": {"450 nm": 74, "550 nm": 88, "633 nm": 90, "650 nm": 90}, "permittivity_at_633_nm": {"ε1": -37, "ε2": 13}, "dip_in_reflectance": {"wavelength_nm": 440, "reflectance_percent": 74}, "interband_ε2": {"0.5 eV": 209, "0.75 eV": 110, "1 eV": 64, "1.25 eV": 44, "1.5 eV": 30, "2 eV": 11, "3 eV": 11, "5 eV": 2.2}, "plasmonic_quality_−ε1/ε2_at_633_nm": 2.9, "colour_CIELAB": {"L*": 95, "a*": -1, "b*": 9, "C*": 9}, "sunlight_absorbed_by_an_opaque_piece_percent": 13, "daylight_through_a_10_nm_film_percent": 20, "width_of_hyperbolic_range_eV": 0.0, "absorption_of_a_small_sphere_in_water_um2_per_um3": {"400 to 700 nm": 8.1, "700 to 1350 nm": 0.95}, "mean_interband_ε2_from_800_to_2500_nm": 80}, "ground_state": {"method": "r²SCAN", "program": "dft", "energy_above_hull_meV_per_atom": 45, "magnetic_order": "none"}, "notes_on_the_results": {"notes": ["The free electrons' plasma energy is 8.36 eV (8.0 across c and 9.0 along c). The plasmon is given for light polarised along c, where the crystal conducts best. With the transitions between bands, the lowest plasmon lies at 12.15 eV, where that polarisation's ε₁ rises through zero and ε₂, with the free electrons' part, is 0.96.", "Up to 8 eV, the mean ε₂ of the transitions between bands has a local peak of 11 at 3.0 eV. For light polarised along c, the ε₂ of the transitions between bands is already over 1 at 0.3 eV, the lowest energy that is looked at, so no onset is given. A clear window, in which it stays under 1 just above the plasmon, is looked for only where the plasmon lies under 5 eV.", "At 633 nm, depending on the polarisation, it reflects 89% across c and 92% along c, a contrast of 3 points.", "The absorption of a small sphere of it in water has no strong, clear peak between 0.5 and 5 eV, but rises to 99 μm² per μm³ by 5 eV. The sphere's plasmon needs ε₁ near −3.5 and a small ε₂."]}, "run_times": {"this_property": ["r²SCAN single point with independent-particle optics (8 atoms, 504 k-points, 252-point k-mesh for the optics, 86 bands, k·p interpolation between the k-points): 50 s on 4 vCPUs (AMD EPYC)."]}}